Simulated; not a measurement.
{"formula": "Sr2Cu(AsO4)2", "space_group": "C2/m", "property": "effective masses", "method": {"name": "r²SCAN without spin–orbit coupling or phonons, as the bare bands' conductivity masses, averaged over each edge's carriers at 300 K", "program": "The DFT code and BoltzTraP2 26.3.1", "known_error": "We have no test on magnets or on bands as narrow as its electrons' and holes', whose masses depend strongly on the functional, and whose real carriers often hop as small polarons."}, "notes": ["A carrier's mass is the harmonic mean over directions.", "The distance to the next band is the least at one k-point, among the states within 0.1 eV of the edge.", "The masses are averaged over magnetic domains.", "The moments are held in their order, which a real crystal may have lost at 300 K. Another order, even of nearly the same energy, can halve or double a heavy mass.", "Values are capped at 50 mₑ. A heavier mass is only rough, and the interpolation's noise can make it far too light.", "The remaining notes are on the crystal's structure and ground state.", "r²SCAN can choose the wrong magnetic order, or give one to a crystal that really has none."], "caution": "Some of these results are doubtful; see the notes after them.", "structure": {"cell": {"a": 11.817, "b": 5.251, "c": 6.806, "beta": 108.71}, "sites": [["Sr", "4i", 0.3316, 0, 0.2761], ["Cu", "2a", 0, 0, 0], ["As", "4i", 0.3555, 0, 0.7871], ["O", "4i", 0.214, 0, 0.627], ["O", "4i", 0.4518, 0, 0.6553], ["O", "8j", 0.1294, 0.2437, 0.0506]], "relaxed_in": "r²SCAN", "starting_structure": "a calculated one, made by putting other elements into a structure from the Materials Project or the Crystallography Open Database and relaxing it with the learned potential PET-OMat"}, "values": {"electron_mass_mₑ": 9.3, "electron_masses_by_direction_mₑ": {"along b": 4.5, "along a": 10, "normal to the ab plane": "over 50"}, "electron_density_of_states_mass_mₑ": 11, "effective_density_of_conduction_states_at_300_K_per_cm3": 8.8e+20, "distance_to_the_next_conduction_band_of_its_spin_eV": 1.71, "hole_mass_mₑ": 12, "hole_masses_by_direction_mₑ": {"at 4° from a": 5.9, "along b": 17, "at 4° from the normal to the ab plane": 44}, "hole_density_of_states_mass_mₑ": 9.2, "effective_density_of_valence_states_at_300_K_per_cm3": 7e+20, "distance_to_the_next_valence_band_of_its_spin_eV": 0.58}, "ground_state": {"method": "r²SCAN", "program": "dft", "energy_above_hull_meV_per_atom": 8, "magnetic_order": "antiferromagnetic"}, "notes_on_the_results": {"notes": ["Electrons: 4.46 mₑ along b, 10.5 along a and 250 normal to the ab plane, with a harmonic mean of 9.26. Their density-of-states mass, with all bands and valleys, is 10.7 mₑ. At the edge's own wavevector, the next band of its spin lies 2.55 eV higher. Among the states within 0.1 eV of the edge, that vertical distance falls to about 1.71 eV.", "The gap of these bands, 1.87 eV, is well under HSE06's, 4.22, but HSE06 can overstate the gaps of such compounds, so either may be the nearer.", "The magnetic cell is twice as large as the crystal's primitive cell. That folds the bands, so the next band can be the same one, brought from another wavevector.", "The remaining notes are on the crystal's structure and ground state.", "Without a U, the gap in r²SCAN of a compound with moments on an open d shell can be several times too narrow."]}, "run_times": {"this_property": ["r²SCAN single point with band energies, 5 runs (26 atoms, 120 k-points, spin-polarised): from 32 s (bands at 1 k-point) to 2.5 min (bands at 320 k-points) on 16 vCPUs (AMD EPYC), summing to 7.9 min.", "BoltzTraP2, band interpolation and Boltzmann transport (26 atoms, 4 bands, 347 irreducible k-points): 3 s on 4 vCPUs (Intel Xeon).", "Together these used 2.1 vCPU-hours."]}}